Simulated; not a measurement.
{"formula": "LiCl·H2O", "space_group": "Cmcm", "property": "electric field gradients and quadrupole couplings", "method": {"name": "r²SCAN", "program": "dft", "known_error": "In our tests on 74 crystals, 83 quadrupole couplings of various elements lay typically 10% from the measured ones, and within 25% four times in five, though small ones can be far off."}, "notes": ["The gradients are for atoms at rest. Vzz is the tensor's principal value of largest size. A coupling is the size of eQVzz/h, for the isotope's tabulated quadrupole moment Q (Stone, IAEA, INDC(NDS)-0833, 2021). A site's number counts its element's sites in the structure's order.", "Our tests had no ²H. Where water or a CH₃, NH₃ or NH₄ group turns, a measured coupling is an average, and can be far smaller.", "The remaining notes are on the crystal's structure and ground state.", "The gap in r²SCAN is typically 20 to 30% too narrow, by our tests."], "caution": "Some of these results are doubtful; see the notes after them.", "values": {"sites": {"Li1": {"Vzz_1e21_V_per_m2": -0.198, "asymmetry": 0.11, "isotope": "7Li", "quadrupole_coupling_size_MHz": 0.192, "highest_NQR_line_MHz": 0.096}, "Li2": {"Vzz_1e21_V_per_m2": -0.23, "asymmetry": 0.12, "isotope": "7Li", "quadrupole_coupling_size_MHz": 0.223, "highest_NQR_line_MHz": 0.112}, "O": {"Vzz_1e21_V_per_m2": -13.8, "asymmetry": 0.77, "isotope": "17O", "quadrupole_coupling_size_MHz": 8.57, "highest_NQR_line_MHz": 2.36}, "H": {"Vzz_1e21_V_per_m2": 3.63, "asymmetry": 0.13, "isotope": "2H", "quadrupole_coupling_size_MHz": 0.251, "highest_NQR_line_MHz": 0.196}, "Cl": {"Vzz_1e21_V_per_m2": 0.87, "asymmetry": 0.91, "Vzz_axis": "along a", "isotope": "35Cl", "quadrupole_coupling_size_MHz": 1.71, "highest_NQR_line_MHz": 0.967}}}, "structure": {"cell": {"a": 7.592, "b": 7.681, "c": 7.591}, "sites": [["Li", "4a", 0, 0, 0], ["Li", "4c", 0, 0.3197, 0.25], ["O", "8f", 0, 0.2652, 0.507], ["H", "16h", 0.1004, 0.3147, 0.5705], ["Cl", "8g", 0.2389, 0.0248, 0.25]], "relaxed_in": "r²SCAN", "starting_structure": "a measured one from the Crystallography Open Database"}, "ground_state": {"method": "r²SCAN", "program": "dft", "energy_above_hull_meV_per_atom": 0, "magnetic_order": "none"}, "notes_on_the_results": {"notes": ["By Löwdin's projections, Cl's p orbital along the axis of Vzz holds 1.90 electrons, and the two across it 1.91 each on average. These counts move charge from anions to cations, so they compare only between sites with like neighbours, and to about 0.03 electron. In our tests an imbalance of under 0.2 electron followed the gradient poorly.", "Where the asymmetry is near 1, Vzz's sign and axis say little."]}, "run_times": {"this_property": ["r²SCAN single point with electric field gradients (20 atoms, 192 k-points): 8 s on 4 vCPUs (AMD EPYC).", "r²SCAN single point (20 atoms, 192 k-points): 12 s on 4 vCPUs (AMD EPYC).", "Together these used 80 vCPU-seconds."]}}